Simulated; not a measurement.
{"formula": "BiOBr", "space_group": "P4/nmm", "property": "the electronic and static permittivities, Born charges and optical vibrations at Γ", "method": {"name": "the dielectric response, starting from the crystal as relaxed in r²SCAN0", "program": "our DFT code", "run_in": "r²SCAN0", "by_quantity": ["birefringence: r²SCAN0, of the electrons alone, at long wavelengths; in size", "refractive index: r²SCAN0, of the electrons alone, at long wavelengths"], "in_general": "Perturbation theory gives the electronic permittivity and, except in most magnets, the Born charges. Where it can't take the ground state's functional, another stands in. Harmonic vibrations give the ions' part. Against measurements, r²SCAN's electronic permittivity was typically 5% off (HSE06's 2%), at worst 31% high or 66% low, and the top frequency 3%. Across 120 crystals, r²SCAN's static permittivity was typically 4% off below 20, and 21% above. Our DFT code gives the electrons' response and force constants. A repeat uses VASP. Our own scripts take slopes where runs give only forces or Berry phases, impose symmetry and sum rules, find the modes, and apply Gonze and Lee's formulas.", "caveats": ["Our DFT code calculated the response to a field and the vibrations at Γ by perturbation theory in r²SCAN0, for the relaxed crystal. The field's k-mesh was a little too coarse. So the response is corrected by two thirds of the change that r²SCAN shows from that mesh to a converged one, since HSE06's electronic permittivity changed by about that share in our tests.", "Those differ slightly, which adds to the error of any difference between the runs, and can by itself fail a check."]}, "structure": {"origin_choice": 2, "cell": {"a": 3.898, "c": 8.523}, "sites": [["Bi", "2c", 0.25, 0.25, 0.1445], ["O", "2a", 0.75, 0.25, 0], ["Br", "2c", 0.25, 0.25, 0.6704]], "relaxed_in": "r²SCAN0", "starting_structure": "a measured one from the Crystallography Open Database"}, "values": {"electronic_permittivity": 5.22, "static_permittivity": 60.6, "refractive_index": 2.284, "birefringence": 0.378, "lowest_optical_vibration_at_Γ_in_cm⁻¹": 52, "highest_vibration_at_Γ_without_the_longitudinal_shift_in_cm⁻¹": 502, "highest_vibration_at_Γ_with_the_longitudinal_shift_in_cm⁻¹": 555}, "notes_on_the_results": {"notes": ["Our DFT code calculated the response to a field and the vibrations at Γ by perturbation theory in r²SCAN0, for the relaxed crystal. The field's k-mesh was a little too coarse. So the response is corrected by two thirds of the change that r²SCAN shows from that mesh to a converged one, since HSE06's electronic permittivity changed by about that share in our tests. Uncorrected, its mean is 5.13.", "Electronic permittivity ε∞, with the ions held: 5.77 in the plane of a and b and 4.10 along c, with a mean of 5.22. Well below the gap and above the vibrations, the mean gives a refractive index of 2.284, and the birefringence is 0.378, with the lower index for a field along c.", "Born charges in e, as means over directions: Bi +4.83 (principal values +3.10, +5.69 and +5.69), O −3.10 (principal values −3.61, −3.61 and −2.07), Br −1.73 (principal values −2.09, −2.09 and −1.03).", "Static permittivity, with the ions free and the cell held: 87.3 in the plane of a and b and 6.97 along c, with a mean of 60.6. Of the 55.3 that the ions add to the mean, 48.8 comes from the vibration at 52 cm⁻¹ (kinetic energy 69% Br and 30% Bi) and 5.60 from that at 263 cm⁻¹ (94% O). The polar vibrations' mean frequency, weighted by what each adds and taken over inverse squares, is 55 cm⁻¹.", "Optical vibrations at Γ, without the longitudinal shift, in cm⁻¹: 52* (×2), 60 (×2), 81 (×2), 110, 110*, 171, 263* (×2), 398, 442 (×2), 502*. Those marked * are infrared-active. The lowest one's kinetic energy is 69% Br and 30% Bi, and the highest one's 94% O. With the field that a long polar wave brings, the highest frequency in any direction is 555 cm⁻¹."]}, "run_times": {"this_calculation": ["Our DFT code, r²SCAN0 DFPT Γ-point phonons with their ground state (6 atoms, 128 k-points): 6.0 min on 32 vCPUs (Intel Xeon).", "Our DFT code, r²SCAN0 single point (6 atoms, 32 k-points): 5 s on 16 vCPUs (AMD EPYC).", "Our DFT code, r²SCAN0 DFPT permittivity and Born charges with their ground state (6 atoms, 32 k-points): 92 s on 16 vCPUs (AMD EPYC).", "Our DFT code, r²SCAN DFPT permittivity and Born charges with their ground state (6 atoms, 32 k-points): 13 s on 4 vCPUs (AMD EPYC).", "Our DFT code, r²SCAN DFPT permittivity and Born charges with their ground state (6 atoms, 128 k-points, 128-point k-mesh for the density and further k-points of its own for the field's response): 10 s on 4 vCPUs (AMD EPYC).", "Together these used 3.6 vCPU-hours."]}}